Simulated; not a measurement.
{"formula": "Pb2Ti3O8", "space_group": "C2/m", "property": "barrier to an ion's migration", "of": {"ion": "O", "charge": -2, "mechanism": "vacancy", "path": "the easiest"}, "method": {"name": "r²SCAN+rVV10 in a supercell, on paths from nudged elastic bands in the learned potential PET-OMat", "program": "The DFT code, with UPET 0.3.1 and ASE 3.30 for the paths", "known_error": "For doubly charged ions in crystals without moments we have compared only four barriers with measurements, which plain r²SCAN missed by 0.1 to 0.3 eV, three of them too low."}, "notes": ["The barrier is the least energy, above the lowest form of one isolated vacancy, at which the hops that were found join into an endless path. The energy to make the vacancy, its binding to other defects, and zero-point motion are left out.", "The potential's own figures come from structures that the learned potential PET-OMat relaxed and DFT didn't. The potential was trained on PBE, and has no notion of charge.", "Within one search, any second potential only recalculates the energies, with no atom moved, and its figures aren't given here.", "An element's sites are numbered in the order in which the structure lists them.", "The search follows a limited number of forms and hops, and can miss a lower path.", "Fixed settings of the search for hops, unless a run says otherwise: BFGS relaxes the defect's forms to 0.015 eV/Å or for 150 steps, whichever comes first. Each hop is first relaxed halfway along, in up to 5 of the roomiest ways past the atoms in between. Only hops that may bear on a barrier, and a few more, get a band, by one of those ways. Another way gets one only if its middle lies below that band's top, so a lower way can be missed. A band starts with 5 to 9 images between its ends, and has springs of 1 eV/Å² and the improved tangent. FIRE moves it to 0.3 eV/Å or for 25 steps, and then, with its top image climbing and looser limits for the others, to 0.04 eV/Å or for 80 steps. A band that passes a resting place is split there. A top image that hasn't settled is then moved on its own, by BFGS. A hop is given up if its ends relax to other places, if over 0.12 eV/Å is left on its top image, or if an atom jumps over 2.2 Å between images. In a larger cell BFGS relaxes each form and saddle to 0.01 eV/Å or for 110 steps, with a saddle kept from moving along its unstable mode, or along its band if none is found. It counts as lost there if its fastest atom's distance to one of its 4 nearest neighbours changes by over 0.3 Å. Any band still running 120 minutes into the search is stopped, and so is any relaxation at 180 minutes.", "Fixed settings of the denser bands in PET-OMat: up to 12 hops that still have no saddle, and may decide the easiest path or the barrier that was asked for, get such bands from two starts, and keep the lower. Those have 7 to 35 images between their ends, whatever number the run has set, and springs of 5 eV/Å². FIRE moves them whole for up to 250 steps, and only then do their top images climb, by BFGS. They are given up 220 minutes into the search, and in this potential the search's other two limits on time are 180 minutes longer than usual.", "Fixed settings of DFT's correction of a hop: it takes up to 10 quasi-Newton steps, which start from the potential's force constants and move no atom over 0.2 Å. They end once the next is predicted to change the energy by under 0.02 eV, or 0.06 after the last that is allowed, and that change is added. A saddle whose first forces reach 0.15 eV/Å (rms) is also tested by a step off it, if any step is left.", "The values leave out spin–orbit coupling.", "The remaining notes are on the crystal's structure and ground state.", "The gap in r²SCAN+rVV10 is typically 20 to 30% too narrow, by our tests."], "caution": "Some of these results are doubtful; see the notes after them.", "values": {"barrier_eV": 0.79, "path_crosses_the_crystal": "along b", "hops_calculated_in_DFT": [{"between": "O3 and O2", "length_Å": 2.76, "saddle_above_the_lowest_form_eV": 0.73}, {"between": "O3 and O1", "length_Å": 2.57, "saddle_above_the_lowest_form_eV": 0.79}], "energy_above_the_lowest_form_eV": {"O3": 0.0, "O2": 0.54, "O1": 0.59}, "neighbours_of_the_moving_ion": {"at_the_limiting_saddle": "2 Ti at 1.78 to 1.86 Å and 4 O at 2.54 to 2.69 Å", "nearest_other_atom_there": "O at 3.05 Å", "nearest_Ti_there_had_they_not_moved": "1.47 to 1.60 Å", "nearest_Ti_when_it_is_on_its_lattice_site": "3 at 1.96 to 2.05 Å"}, "by_the_learned_potential_alone": {"barrier_without_size_correction_eV": 0.85, "energies_along_the_limiting_hop_without_size_correction_eV": [0.0, 0.19, 0.58, 0.85, 0.81, 0.67, 0.58], "limiting_hop_bows_by_Å": 0.3}}, "structure": {"cell": {"a": 12.214, "b": 5.999, "c": 5.133, "beta": 109.71}, "sites": [["Pb", "4i", 0.2933, 0, 0.8368], ["Ti", "2a", 0, 0, 0], ["Ti", "4h", 0, 0.2591, 0.5], ["O", "4i", 0.0874, 0, 0.3974], ["O", "4i", 0.4022, 0, 0.5365], ["O", "8j", 0.0905, 0.2273, 0.8908]], "relaxed_in": "r²SCAN+rVV10", "starting_structure": "a calculated one, made by putting other elements into a structure from the Materials Project or the Crystallography Open Database and relaxing it with the learned potential PET-OMat"}, "ground_state": {"method": "r²SCAN+rVV10", "program": "dft", "energy_above_hull_meV_per_atom": 39, "magnetic_order": "none"}, "notes_on_the_results": {"notes": ["The supercell has 78 atoms and repeats every 10.3 Å, with the crystal's lattice held. The vacancy is made by removing O²⁻, against a uniform background charge, so no polaron goes with it. PET-MAD was tried first, but didn't reach the saddle of a hop that might decide the barrier.", "As the potential relaxes it in this supercell, without DFT, the vacancy is lowest at O3. It is 0.57 eV higher at O1 and 0.58 eV higher at O2.", "The barrier isn't corrected for the strain between the defect and its periodic copies, which is often worth 0.1 eV. The potential's correction, from a cell of 312 atoms (16.3 Å), wasn't applied, since its energies shift there against each other by up to 0.13 eV, which for an anion's vacancy may come from a change of its charge in the potential, and not from strain.", "On the potential's vacancy and saddle, r²SCAN+rVV10 found forces of 0.12 eV/Å (rms). Relaxing them in r²SCAN+rVV10 moved atoms by up to 0.08 Å. That took 1 step for the vacancy and 1 step for the saddle.", "Of 28 candidate hops, the potential has a finished band for 13. With no correction for the cell's size, it has the limiting hop's top at 0.85 eV. The lowest hops that this calculation left to the potential are one from O3 to O3, of 2.80 Å in the ac plane, with its top at 0.44 eV; one from O3 to O1, of 2.95 Å along ⟨012⟩, at 1.00 eV; one from O3 to O3, of 2.73 Å along b, at 1.08 eV. Those with no finished band include one from O1 to O1, of 3.91 Å in the ac plane, whose roughly relaxed middle lies at 1.51 eV.", "Joining hops into one network in all three directions takes 2.21 eV, by a calculation that rests partly on structures which only the potential PET-MAD relaxed."]}, "run_times": {"this_property": ["The learned potential PET-MAD, relaxations and nudged elastic bands for a vacancy's hops, then single points of the smaller cell in PET-OMat (77 atoms, at least 12 paths, minima and saddles relaxed again with 311 atoms): 60 min on 16 vCPUs (Intel Xeon).", "The learned potential PET-OMat, relaxations and nudged elastic bands for a vacancy's hops, then single points of the smaller cell in PET-MAD (77 atoms, at least 13 paths, minima and saddles relaxed again with 311 atoms): 2.3 h on 16 vCPUs (AMD EPYC).", "The learned potential PET-OMat, finite-difference Hessian to precondition DFT's steps, 5 runs (77 atoms): 40 to 45 s each on 4 vCPUs (Intel Xeon), summing to 3.6 min.", "r²SCAN+rVV10 single point, 10 runs (77 atoms, 1 k-point, charged cell): 26 to 30 s each on 4 vCPUs (AMD EPYC), summing to 4.8 min.", "Together these used 53 vCPU-hours."]}}